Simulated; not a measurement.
{"formula": "CuCd2(PO4)2", "space_group": "P-1", "property": "band gap", "method": {"name": "HSE06, without phonons or spin–orbit coupling", "program": "dft", "known_error": "In our tests on nine magnetic oxides of copper, HSE06's gap was always wider than the measured one, by 1.4 eV on average."}, "notes": ["Whether the gap is direct is judged in the zone of the magnetic cell, which is twice as large as the crystal's primitive cell and folds its bands.", "Excitations within a partly filled d shell can absorb light far below this gap.", "The remaining notes are on the crystal's structure and ground state.", "r²SCAN can choose the wrong magnetic order, or give one to a crystal that really has none."], "values": {"band_gap_eV": 4.11, "gap_type": "indirect, but nearly direct", "least_direct_gap_eV": 4.13, "sizes_of_the_largest_moments_within_atomic_spheres_μB": {"Cu": 0.76}}, "structure": {"cell": {"a": 4.784, "b": 5.618, "c": 6.752, "alpha": 74.44, "beta": 86.59, "gamma": 70.13}, "sites": [["Cu", "1a", 0, 0, 0], ["Cd", "2i", 0.2964, 0.2813, 0.3096], ["P", "2i", 0.3726, 0.3171, 0.787], ["O", "2i", 0.204, 0.6028, 0.6767], ["O", "2i", 0.2301, 0.2236, 0.9929], ["O", "2i", 0.3091, 0.6941, 0.1621], ["O", "2i", 0.3801, 0.1333, 0.6519]], "relaxed_in": "r²SCAN", "starting_structure": "a measured one from the Crystallography Open Database"}, "ground_state": {"method": "r²SCAN", "program": "dft", "energy_above_hull_meV_per_atom": 0, "band_gap_eV": 1.86, "magnetic_order": "antiferromagnetic"}, "run_times": {"this_property": ["HSE06 single point with band energies (26 atoms, 30 k-points, bands at 9 k-points, spin-polarised): 2.1 min on 16 vCPUs (AMD EPYC)."]}}